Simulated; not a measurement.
{"formula": "YAu3", "space_group": "P6_3/mmc", "property": "plasma frequency and Fermi velocity", "method": {"name": "r²SCAN", "program": "The DFT code and BoltzTraP2 26.3.1", "known_error": "In our tests on 28 metals, its plasma frequencies missed the measured ones by 13% in the median and were mostly too high, most of all in the magnets Fe and FeSn, at 1.7 and 2.6 times the measured."}, "notes": ["BoltzTraP2 interpolated the bands from 672 irreducible k-points. The sums over the Fermi surface are at 300 K, without spin–orbit coupling. The plasma frequency is Drude's, unscreened. All electrons are taken to have one mean free path λ, which isn't calculated. Correlations that make electrons heavier are left out."], "structure": {"cell": {"a": 6.227, "c": 4.779}, "sites": [["Y", "2c", "1/3", "2/3", 0.25], ["Au", "6h", 0.8402, 0.6804, 0.25]], "relaxed_in": "r²SCAN", "starting_structure": "a calculated one from the Alexandria database"}, "values": {"plasma_frequency_eV": 5.46, "rms_fermi_velocity_1e5_m_per_s": 8.1, "resistivity_times_mean_free_path_1e-16_ohm_m2": 14.0, "lowest_plasma_frequency_eV": 5.03, "highest_plasma_frequency_eV": 5.66, "resistivity_times_mean_free_path_along_best_axis_1e-16_ohm_m2": 13.1, "resistivity_times_mean_free_path_along_worst_axis_1e-16_ohm_m2": 16.1}, "ground_state": {"method": "r²SCAN", "program": "dft", "energy_above_hull_meV_per_atom": 36, "magnetic_order": "none"}, "notes_on_the_results": {"notes": ["The plasma frequency is 5.66 eV in the ab plane and 5.03 along c, with a root mean square of 5.46. On their own k-mesh, these sums have 0.35 states per eV and atom at the Fermi level.", "The resistivity times λ is 13.1 × 10⁻¹⁶ Ω m² in the ab plane and 16.1 along c, with a harmonic mean of 14.0.", "The remaining notes are on the crystal's structure and ground state.", "The crystal lies 36 meV per atom above another structure of this formula, one from the Materials Project in space group Pmmn."]}, "run_times": {"this_property": ["r²SCAN single point with band energies, 2 runs (8 atoms, 392 k-points): 29 s (bands at 60 k-points) and 33 s (bands at 128 k-points) on 4 vCPUs (Intel Xeon).", "r²SCAN single point with band energies, 5 runs (8 atoms, 392 k-points): from 13 s (bands at 270 k-points) to 28 s (bands at 320 k-points) on 16 vCPUs (Intel Xeon), summing to 1.7 min.", "BoltzTraP2, band interpolation and Boltzmann transport, 4 runs (8 atoms): from 11 s (10 bands, 128 irreducible k-points) to 13 s (8 bands, 672 irreducible k-points) on 4 vCPUs (Intel Xeon), summing to 47 s.", "Together these used 34 vCPU-minutes."]}}